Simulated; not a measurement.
{"formula": "Y2NiPt", "space_group": "P2_1/m", "property": "relaxed structure and formation energy", "method": {"name": "r²SCAN", "program": "our DFT code", "known_error": "On alloys and other crystals with few anions or none in our tests, it missed measured formation enthalpies by 0.05 eV per atom and volumes by 1.5% on average. Its competing phases and elements may have used any of our builds. Put on one zero, their energies agreed within 0.13 meV per atom in nine of ten, but about one magnetic run in fifty ended in another state."}, "notes": ["A learned potential took the relaxation's first steps, and DFT finished it. No distortion of lower symmetry was looked for, except any that an order of spins or orbitals brings, so the crystal may be unstable against one.", "The values with spin–orbit coupling rest on a further run, with no atom moved. All the others leave it out. In our tests on six compounds, our DFT code and VASP differed by 0.01 eV per atom on average in the coupling's effect on the formation energy.", "The hull is built from a list of measured and predicted phases of these elements, in the same method. Most of those were relaxed by a learned potential and then loosely by DFT, which in a few left the potential's cell as it was.", "In our tests the cohesive energies of 22 transition metals missed by 0.4 eV per atom on average, and a compound carries its elements' errors in proportion.", "The states at the Fermi level are averaged over about 0.1 eV.", "A label such as Y1 counts that element's sites, in the structure's order.", "The formation energy is relative to hcp Y (ferromagnetic in r²SCAN, unlike the real metal; the moments lower that metal by about 40 meV per Y atom), ferromagnetic fcc Ni and fcc Pt."], "values": {"formation_energy_eV_per_atom": -0.849, "energy_above_hull_meV_per_atom": 15, "cohesive_energy_eV_per_atom": 5.49, "band_gap_eV": 0.0, "states_at_fermi_level_per_eV_per_atom": 0.66, "unenhanced_sommerfeld_coefficient_mJ_per_K2_per_mol_of_atoms": 1.57, "density_g_per_cm3": 8.45, "volume_Å3_per_atom": 21.2, "magnetic_order": "none", "formation_energy_with_spin_orbit_eV_per_atom": -0.835, "band_gap_with_spin_orbit_eV": 0.0, "states_at_fermi_level_with_spin_orbit_per_eV_per_atom": 0.65, "dimensions_of_bonding": 3, "is_polar": false, "nearest_neighbours_Å": {"Ni–Ni": 2.56, "Y–Ni": 2.82, "Pt–Pt": 2.85}, "neighbours": {"Y1": "3 Ni (1 at 2.82 and 2 at 2.95 Å), 4 Pt (1 at 2.86, 2 at 2.94 and 1 at 3.02 Å) and 8 Y at 3.63 to 3.79 Å", "Y2": "4 Ni (1 at 2.85, 2 at 2.95 and 1 at 3.06 Å), 3 Pt (2 at 2.91 and 1 at 3.11 Å) and 8 Y at 3.63 to 3.79 Å", "Ni": "2 Ni at 2.56 Å (115° apart) and 7 Y at 2.82 to 3.06 Å", "Pt": "2 Pt at 2.85 Å and 7 Y at 2.86 to 3.11 Å"}, "shortest_distances_of_other_pairs_Å": {"Ni–Pt": 3.67}, "lowest_mixture_of_other_formulas": [{"formula": "Y4NiPt3", "space_group": "Pm", "share_of_atoms": 0.667, "formation_energy_eV_per_atom": -1.107, "structure_is_from": "OQMD"}, {"formula": "YNi", "space_group": "Pnma", "share_of_atoms": 0.333, "formation_energy_eV_per_atom": -0.374, "structure_is_from": "the Materials Project"}], "energy_above_that_mixture_meV_per_atom": 13}, "structure": {"cell": {"a": 5.537, "b": 4.322, "c": 7.088, "beta": 90.59}, "sites": [["Y", "2e", 0.1386, 0.25, 0.3143], ["Y", "2e", 0.3598, 0.25, 0.8223], ["Ni", "2e", 0.8824, 0.25, 0.9683], ["Pt", "2e", 0.656, 0.25, 0.4527]], "relaxed_in": "r²SCAN", "before_relaxation": {"source": "a calculated one from the Open Quantum Materials Database", "space_group": "P2_1/m", "cell": {"a": 5.49, "b": 4.414, "c": 6.958, "beta": 90.87}, "sites": [["Y", "2e", 0.1408, 0.25, 0.3106], ["Y", "2e", 0.3544, 0.25, 0.8228], ["Ni", "2e", 0.8703, 0.25, 0.9659], ["Pt", "2e", 0.6571, 0.25, 0.4556]]}}, "notes_on_the_results": {"notes": ["The crystal lies 15 meV per atom above another structure of this formula, one from Alexandria in space group P2_1/m too but with its atoms arranged differently. That structure has a formation energy of −0.865 eV per atom and 21.2 Å³ per atom, and is listed with 8 atoms in its primitive cell. On its own mesh of k-points, that structure's gap is zero in r²SCAN.", "No lower state came from starting with parallel or opposed spins."]}, "run_times": {"relaxation_and_ground_state": ["The learned potential PET-OMat, first guess at the structure, which DFT may not use (8 atoms): 8 s on 4 vCPUs (Intel Xeon).", "Our DFT code, r²SCAN single point, 9 runs (8 atoms): from 19 s (200 k-points, light settings) to 65 s (200 k-points, spin-polarised, light settings) on 4 vCPUs (Intel Xeon), summing to 5.8 min.", "Our DFT code, r²SCAN single point, 3 runs: from 12 s (8 atoms, 540 k-points) to 19 s (16 atoms, 100 k-points, spin-polarised, light settings) on 16 vCPUs (Intel Xeon), summing to 50 s.", "Our DFT code, r²SCAN relaxation (8 atoms, 240 k-points, 5 steps): 20 s on 16 vCPUs (Intel Xeon).", "Our DFT code, r²SCAN single point with band energies (8 atoms, 280 k-points, bands at 365 k-points): 14 s on 16 vCPUs (Intel Xeon).", "Our DFT code, r²SCAN single point with density of states (8 atoms, 120 k-points, 960-point k-mesh for the density of states): 10 s on 16 vCPUs (Intel Xeon).", "Our DFT code, r²SCAN+SOC single point with density of states (8 atoms, 120 k-points, 960-point k-mesh for the density of states): 24 s on 16 vCPUs (Intel Xeon).", "Together these used 55 vCPU-minutes."]}}